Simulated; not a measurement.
{"formula": "MgMn2O4", "space_group": "Cm", "property": "magnetic ground state among collinear orders", "method": {"name": "r²SCAN+U (U = 1.7 eV on Mn)", "program": "dft", "known_error": "On oxides and halides with a U in our tests, it told rightly whether a magnet has a net moment or is an antiferromagnet in 158 of 184, missed measured ordered moments by 0.3 μB on average, and gave an order to 10 of 11 that really have none. Its competing phases and elements may have used one too. Put on one zero, their energies agreed within 0.13 meV per atom in nine of ten, but about one magnetic run in fifty ended in another state."}, "notes": ["The moments are spins alone, and a site's is that within a sphere whose radius is about 0.4 of its atom's shortest bond.", "A label such as Mn1 counts that element's sites, in the structure's order.", "In our tests on oxides, the gap in r²SCAN with a U missed measured ones by 0.5 eV on average, and was about as often too wide as too narrow."], "caution": "Some of these results are doubtful; see the notes after them.", "values": {"magnetic_order": "antiferromagnetic", "kind_of_order_is_decided_in_this_method": true, "net_moment_μB_per_formula_unit": 0.0, "site_moments_μB": {"Mn1": [2.71, -2.71], "Mn2": [3.94, -3.94], "Mn3": [3.39, -3.39], "O1": [0.12, -0.12], "O4": [0.09, -0.09]}, "list_of_orders": [{"order": "the ground state's order (spins opposed in none of the Mn1–Mn3 pairs at 2.98 Å, none at 3.01 Å, none of the Mn2–Mn3 pairs at 3.42 Å and all of the Mn1–Mn2 pairs at 3.54 Å)", "energy_meV_per_magnetic_atom": -8.2}, {"order": "spins opposed in none of the Mn1–Mn3 pairs at 2.98 Å, none at 3.01 Å, all of the Mn2–Mn3 pairs at 3.42 Å and all of the Mn1–Mn2 pairs at 3.54 Å", "energy_meV_per_magnetic_atom": -1.2}, {"order": "spins opposed in all of the Mn1–Mn3 pairs at 2.98 Å, none at 3.01 Å, all of the Mn2–Mn3 pairs at 3.42 Å and all of the Mn1–Mn2 pairs at 3.54 Å", "energy_meV_per_magnetic_atom": -0.5}, {"order": "parallel spins", "energy_meV_per_magnetic_atom": 0}]}, "measured": ["Measured on MgMn2O4 (phase not stated): saturation moment per atom 0.029 μB (4.2 K, approximate)."], "structure": {"cell": {"a": 10.19, "b": 6.014, "c": 6.002, "beta": 125.16}, "sites": [["Mg", "2a", 0, 0, 0], ["Mg", "2a", 0.3756, 0, 0.6034], ["Mn", "2a", -0.0001, 0, 0.5021], ["Mn", "2a", 0.6223, 0, 0.3965], ["Mn", "4b", 0.2491, 0.2497, 0.0013], ["O", "2a", 0.2278, 0, 0.714], ["O", "2a", 0.2447, 0, 0.2005], ["O", "2a", 0.7564, 0, 0.8075], ["O", "2a", 0.773, 0, 0.2867], ["O", "4b", 0.0136, 0.2249, 0.7494], ["O", "4b", 0.4838, 0.2796, 0.2508]], "relaxed_in": "r²SCAN+U (U = 1.7 eV on Mn)", "starting_structure": "a calculated one from the Alexandria database"}, "ground_state": {"method": "r²SCAN+U", "program": "dft", "energy_above_hull_meV_per_atom": 18}, "notes_on_the_results": {"notes": ["By their coarse meshes of k-points, the list's energies can be several meV off.", "The crystal lies 18 meV per atom above another structure of this formula, a measured one (COD 1528844) in space group I4_1/amd.", "Spins are parallel out to 3.46 Å, and opposed in all of the Mn1–Mn2 pairs at 3.52 Å and in all of the Mn2–Mn3 pairs at 3.62 Å.", "This is the lowest state found from 18 collinear starts. The list's distances and energies, per Mn, are from rougher runs with fewer k-points, on the structure relaxed from parallel spins. With the two compared states relaxed and with the full k-points, this state lies 9.0 meV per Mn below parallel spins. The list leaves out further states, from +6.1 up.", "The electrons with a U may settle in several states, and this is the lowest that a search found in this cell."]}}